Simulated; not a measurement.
{"formula": "Te", "space_group": "P3_121", "property": "an insulator's optical gap, which is its quasiparticle gap less the exciton's binding", "method": {"name": "G₀W₀ with the Wannier–Mott model, starting from the crystal as relaxed in r²SCAN+rVV10", "program": "dft", "as_run": ["Optical gap by G₀W₀, with the Wannier–Mott model in place of the Bethe–Salpeter equation, in the DFT code, from r²SCAN's states on its structure from r²SCAN+rVV10. Spin–orbit coupling, phonons and the ions' screening are left out."], "by_quantity": ["optical gap: G₀W₀ and the Wannier–Mott model, for the lowest exciton, which may be dark or indirect; with the binding by the Wannier–Mott model"], "in_general": "The lowest singlet exciton's binding energy is taken off G₀W₀'s gap from r²SCAN, which copper can make 1 eV too low. Spin–orbit coupling, phonons and the ions' screening are left out. The result missed 45 measured optical gaps above 3 eV by 0.4 eV on average, against HSE06's 0.8. It was 0.3 eV too high in d⁰ and f⁰ oxides under 5 eV, probably partly because our basis is incomplete, and averaged 0.3 too low above 5 eV. The DFT code calculates the quasiparticle levels and solves the equation. Our own scripts extrapolate both in k-points and basis, subtract the binding from the gap, and use the Wannier–Mott formula for an exciton that is too wide.", "caveats": ["No parameter was fitted to measurement, but r²SCAN is G₀W₀'s usual start here because it came nearest to measured gaps in tests, which may have included this crystal."]}, "notes": ["Optical gap by G₀W₀, with the Wannier–Mott model in place of the Bethe–Salpeter equation, in the DFT code, from r²SCAN's states on its structure from r²SCAN+rVV10. Spin–orbit coupling, phonons and the ions' screening are left out."], "caution": "Some of these results are doubtful; see the notes after them.", "values": {"optical_gap_by_G₀W₀_and_the_Wannier–Mott_model_in_eV": "0.51 (with the binding by the Wannier–Mott model)", "energy_of_the_lowest_direct_exciton_by_G₀W₀_and_the_Wannier–Mott_model_in_eV": 0.54, "excess_of_the_least_direct_gap_over_the_band_gap_by_G₀W₀_before_the_exciton_in_eV": 0.03, "binding_energy_of_the_exciton_that_the_optical_gap_counts_in_eV": "0.0 (by the Wannier–Mott model)", "band_gap_by_G₀W₀_before_the_exciton_in_eV": 0.51, "is_found_to_have_a_dark_or_weak_lowest_exciton_with_no_bright_line_within_0.4_eV_(counted_as_no_if_its_brightness_isn't_calculated)": false}, "structure": {"cell": {"a": 4.466, "c": 5.949}, "sites": [["Te", "3a", 0.2649, 0, "1/3"]], "relaxed_in": "r²SCAN+rVV10", "starting_structure": "a measured one from the Crystallography Open Database"}, "notes_on_the_results": {"notes": ["Band gap by G₀W₀: 0.51 eV, indirect, from a point near k = (0.33, 0.33, 0.47) to H. At their nearest, the two edges' k-points lie 0.03 Å⁻¹ apart. The least direct gap is 0.54 eV, at H. Here k is in the reciprocal axes of the conventional cell.", "The bands' curvature at r²SCAN's least direct gap suggests an exciton with a radius of 325 Å, too wide for the equation's k-meshes, so the equation wasn't tried. The Wannier–Mott model stands in, with r²SCAN's masses and an electronic permittivity of 32.82 by perturbation theory. It gives a binding energy of 0.00 eV. The exciton's brightness isn't calculated.", "Optical gap: 0.51 eV, with a numerical error of about 0.06 eV. The binding energy is taken off the band gap, which lies a little under the least direct one.", "Spin–orbit coupling on Te can narrow the gap by tenths of an eV or more where its p or d states form a band edge, above all a degenerate one. It leaves r²SCAN with a least direct gap of 0.14 eV, too narrow to rule out an inversion of the bands, so its effect isn't estimated."], "on_the_method": {"caveats": ["The bands' curvature at r²SCAN's least direct gap suggests an exciton with a radius of 325 Å, too wide for the equation's k-meshes, so the equation wasn't tried. The Wannier–Mott model stands in, with r²SCAN's masses and an electronic permittivity of 32.82 by perturbation theory. It gives a binding energy of 0.00 eV.", "Spin–orbit coupling on Te can narrow the gap by tenths of an eV or more where its p or d states form a band edge, above all a degenerate one. It leaves r²SCAN with a least direct gap of 0.14 eV, too narrow to rule out an inversion of the bands, so its effect isn't estimated."], "uncertainty_of_the_calculation": {"optical gap": "0.06 eV"}}}, "run_times": {"this_calculation": ["G₀W₀@r²SCAN quasiparticle energies with their ground state, 6 runs (3 atoms): from 5 s (6 k-points, 257 bands, 100 eV screening cutoff) to 2.0 min (6 k-points, 1,890 bands, 400 eV screening cutoff) on 4 vCPUs, summing to 3.5 min.", "r²SCAN+rVV10 single point with band energies (3 atoms, 288 k-points, bands at 24 k-points): 6 s on 4 vCPUs (Intel Xeon Platinum 8488C).", "r²SCAN single point, 2 runs (3 atoms): 4 s (100 k-points) and 4 s (525 k-points) on 4 vCPUs.", "r²SCAN single point with band energies, 7 runs (3 atoms): from 4 s (288 k-points, bands at 5 k-points) to 12 s (288 k-points, bands at 132 k-points) on 4 vCPUs, summing to 53 s.", "r²SCAN DFPT permittivity and Born charges with their ground state (3 atoms, 864 k-points, 14,976-point non-uniform k-mesh for the field's response in a reduced basis): 25 min on 32 vCPUs (AMD EPYC).", "r²SCAN+SOC single point with band energies (3 atoms, 144 k-points, with a search for the band edges over many further k-points): 11 s on 4 vCPUs (AMD EPYC 9R45).", "Together these used 14 vCPU-hours."]}}